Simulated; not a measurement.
{"material": "amorphous Nb₀.₇Si₀.₃O₁.₄₃N₀.₆₁ on InP", "family": "amorphous insulators on silicon, germanium and other cubic channels", "design": {"channel": "InP", "host": "Nb", "guest": "Si", "share": 0.3, "nitrogen": 0.3}, "what": "one cell of amorphous Nb₀.₇Si₀.₃O₁.₄₃N₀.₆₁", "formula": "Nb24N20O50Si10", "method": "Quenched from the melt with the learned potential PET-MAD, which also gave the vibrations, and relaxed with its cell in r²SCAN (our DFT code). The gap with vibrations is from one snapshot, so its difference from the gap at rest is noisy. A gap is at Γ. It passes over one filled level for every 20 anions, and up to as many empty ones that are spread over fewer than ten atoms. The optical permittivity is from r²SCAN in VASP.", "check_against_measurements": {"summary": "This method failed its check, against internal photoemission from one group on 12 channels and photoemission from seven groups on silicon. Between channels, a change in the insulator's conduction edge over the channel's valence edge was 0.68 eV off (root mean square), where 0.5 was allowed and predicting no change gives 0.70. A change of insulator was 0.69 eV off for electrons, against 0.64, and 0.87 for holes, against 0.92. Without silica, both were about twice as far off as predicting no change. Against internal photoemission, the conduction edges of insulators other than silica lay 0.5 eV too low on silicon, on average, and 0.5 eV too high on germanium. Barriers for holes were 0.7 eV too high on average, and Al₂O₃'s and HfO₂'s on silicon 0.9 to 2.3 eV too high. Nine of the alloy channels weren't compared, SiGe among them. The channel's gap, which the barrier for electrons subtracts, is unchecked, as are the density, the permittivity and the bonds.", "properties": {}}, "caveats": ["By our own rule, a cell is partly crystallised if its cations' strongest Bragg peak is over half a perfect crystal's. Glassy ones have 0.15 to 0.4 of it, and some lie between.", "The hybrid's gaps of these glasses can miss those of real films by about 2 eV either way. Silica's is 9.9 eV against a measured 8.9 (Afanas'ev and Stesmans, 2000)."], "quench_ps": 14.4, "partly_crystallised": false, "gap_ev": {"r2scan": 2.831, "hse06": 3.676, "dielectric_dependent_pbe0": 4.348, "dielectric_dependent_pbe0_with_vibrations": 4.308}, "cations": {"Nb": {"anions_around": 5.208, "median_bond_angstrom": 1.975}, "Si": {"anions_around": 4.0, "median_bond_angstrom": 1.63}}, "largest_force_left_ev_angstrom": 0.049, "structure_from_learned_potential": {"lattice_angstrom": [[11.881, 0.0, 0.0], [0.0, 11.881, 0.0], [0.0, 0.0, 11.881]], "sites_fractional": [["N", 0.6117, 0.0565, 0.2157], ["O", 0.7946, 0.1928, 0.5988], ["Nb", 0.4141, 0.7847, 0.1464], ["O", 0.0792, 0.9017, 0.1937], ["Nb", 0.4506, 0.7663, 0.635], ["O", 0.8342, 0.6019, 0.2426], ["O", 0.4114, 0.6197, 0.1021], ["N", 0.3744, 0.9207, 0.2429], ["Si", 0.8365, 0.8646, 0.3987], ["O", 0.1083, 0.6624, 0.1999], ["O", 0.1309, 0.8721, 0.9355], ["O", 0.5622, 0.6768, 0.8817], ["Nb", 0.3516, 0.8441, 0.4025], ["O", 0.6572, 0.4279, 0.9534], ["O", 0.967, 0.8321, 0.3704], ["Nb", 0.0626, 0.3749, 0.4473], ["Nb", 0.6688, 0.5845, 0.9528], ["N", 0.7384, 0.7543, 0.0501], ["Si", 0.3545, 0.3498, 0.8852], ["O", 0.9869, 0.7162, 0.0208], ["Nb", 0.6981, 0.6911, 0.1914], ["O", 0.1531, 0.9192, 0.7075], ["Nb", 0.111, 0.7974, 0.0801], ["Nb", 0.9928, 0.5481, 0.2413], ["O", 0.1875, 0.8422, 0.3852], ["Si", 0.1594, 0.1163, 0.4361], ["O", 0.7299, 0.8311, 0.8323], ["O", 0.1722, 0.5385, 0.7196], ["O", 0.3365, 0.4362, 0.3092], ["O", 0.4119, 0.4327, 0.9797], ["N", 0.6335, 0.5634, 0.1136], ["O", 0.3273, 0.6979, 0.3021], ["O", 0.7527, 0.1735, 0.3688], ["Nb", 0.6134, 0.3965, 0.1168], ["O", 0.49, 0.9635, 0.4226], ["N", 0.5961, 0.2033, 0.7462], ["Si", 0.363, 0.3127, 0.247], ["Nb", 0.1419, 0.3498, 0.0794], ["O", 0.4765, 0.357, 0.184], ["N", 0.6825, 0.9966, 0.6961], ["O", 0.8154, 0.9789, 0.3296], ["Nb", 0.8553, 0.746, 0.9304], ["Nb", 0.2604, 0.0075, 0.6164], ["N", 0.8081, 0.1072, 0.1402], ["Nb", 0.7392, 0.1379, 0.7388], ["O", 0.901, 0.0157, 0.7352], ["N", 0.5696, 0.0175, 0.9303], ["Nb", 0.0474, 0.9406, 0.8201], ["N", 0.3357, 0.8645, 0.5673], ["O", 0.0327, 0.3629, 0.7547], ["N", 0.1282, 0.5051, 0.3483], ["N", 0.2437, 0.2848, 0.1711], ["Si", 0.8084, 0.2435, 0.4727], ["Nb", 0.4861, 0.1099, 0.8052], ["O", 0.2812, 0.0457, 0.4422], ["O", 0.4096, 0.2269, 0.8854], ["N", 0.7633, 0.5927, 0.5015], ["O", 0.0727, 0.0353, 0.3658], ["O", 0.3576, 0.4253, 0.77], ["Si", 0.341, 0.5455, 0.0158], ["N", 0.7326, 0.7786, 0.3537], ["O", 0.9519, 0.9812, 0.9678], ["N", 0.0209, 0.2459, 0.9958], ["Nb", 0.0915, 0.2524, 0.8535], ["Nb", 0.7634, 0.4907, 0.384], ["N", 0.8163, 0.6062, 0.8868], ["O", 0.3735, 0.6372, 0.6918], ["O", 0.6241, 0.5764, 0.3401], ["O", 0.9247, 0.4537, 0.3649], ["O", 0.7368, 0.3601, 0.469], ["Nb", 0.6474, 0.692, 0.4572], ["N", 0.0163, 0.4392, 0.1402], ["Nb", 0.2492, 0.5632, 0.2638], ["Nb", 0.5672, 0.8474, 0.8812], ["O", 0.2937, 0.5968, 0.8978], ["Nb", 0.4667, 0.0441, 0.2956], ["N", 0.2148, 0.3316, 0.92], ["Nb", 0.9026, 0.1212, 0.0119], ["O", 0.4642, 0.7344, 0.462], ["O", 0.1518, 0.2451, 0.3917], ["O", 0.7174, 0.3817, 0.223], ["Si", 0.2997, 0.551, 0.7674], ["O", 0.4046, 0.1956, 0.3068], ["O", 0.0036, 0.4796, 0.5673], ["Si", 0.7472, 0.0795, 0.27], ["O", 0.5949, 0.2401, 0.0419], ["O", 0.469, 0.8387, 0.0141], ["O", 0.9408, 0.8168, 0.794], ["N", 0.4749, 0.8687, 0.7618], ["O", 0.1369, 0.108, 0.5715], ["O", 0.0987, 0.1005, 0.8202], ["N", 0.3672, 0.0811, 0.6996], ["Nb", 0.8044, 0.8983, 0.6941], ["O", 0.2359, 0.5042, 0.0985], ["O", 0.1676, 0.3632, 0.5746], ["Nb", 0.6544, 0.104, 0.041], ["O", 0.5529, 0.7617, 0.2162], ["O", 0.8293, 0.8729, 0.537], ["N", 0.7802, 0.1421, 0.9145], ["Si", 0.078, 0.903, 0.3327], ["O", 0.9427, 0.2641, 0.4588], ["O", 0.2596, 0.7673, 0.081], ["Si", 0.0946, 0.4427, 0.6604], ["O", 0.6106, 0.7484, 0.6122]]}, "structure_after_r2scan": {"lattice_angstrom": [[11.888, -0.228, -0.142], [-0.228, 11.972, 0.005], [-0.142, 0.005, 11.824]], "sites_fractional": [["N", 0.6102, 0.062, 0.2146], ["O", 0.7966, 0.1925, 0.6012], ["Nb", 0.4174, 0.7881, 0.1464], ["O", 0.0762, 0.8941, 0.1924], ["Nb", 0.4525, 0.7619, 0.6295], ["O", 0.8351, 0.5976, 0.2472], ["O", 0.4085, 0.6242, 0.1072], ["N", 0.3781, 0.9238, 0.2411], ["Si", 0.837, 0.8663, 0.4009], ["O", 0.1109, 0.6571, 0.1974], ["O", 0.1282, 0.8743, 0.9395], ["O", 0.5609, 0.6783, 0.89], ["Nb", 0.3539, 0.8481, 0.4022], ["O", 0.658, 0.4334, 0.9616], ["O", 0.9667, 0.8378, 0.3748], ["Nb", 0.0668, 0.3727, 0.4462], ["Nb", 0.6673, 0.5911, 0.9611], ["N", 0.7472, 0.7431, 0.0542], ["Si", 0.3511, 0.3584, 0.8853], ["O", 0.99, 0.7076, 0.0145], ["Nb", 0.6985, 0.6887, 0.1973], ["O", 0.148, 0.9119, 0.7045], ["Nb", 0.1125, 0.7914, 0.0812], ["Nb", 0.9919, 0.5433, 0.2378], ["O", 0.1891, 0.8451, 0.3836], ["Si", 0.1637, 0.1171, 0.4377], ["O", 0.7311, 0.8393, 0.8407], ["O", 0.1653, 0.5373, 0.7241], ["O", 0.3402, 0.4385, 0.3028], ["O", 0.4106, 0.4428, 0.98], ["N", 0.6226, 0.5638, 0.1239], ["O", 0.3272, 0.7017, 0.3019], ["O", 0.7537, 0.1714, 0.3705], ["Nb", 0.6094, 0.3972, 0.1181], ["O", 0.4906, 0.9769, 0.4263], ["N", 0.5913, 0.201, 0.7387], ["Si", 0.3573, 0.3136, 0.2438], ["Nb", 0.1352, 0.3544, 0.0762], ["O", 0.4695, 0.3513, 0.1748], ["N", 0.6859, 0.9939, 0.6941], ["O", 0.8108, 0.9777, 0.3309], ["Nb", 0.8569, 0.7466, 0.928], ["Nb", 0.2584, 0.0012, 0.6165], ["N", 0.8081, 0.104, 0.1413], ["Nb", 0.7321, 0.1378, 0.7378], ["O", 0.9096, 0.0177, 0.7344], ["N", 0.5631, 0.0216, 0.9283], ["Nb", 0.0509, 0.9426, 0.82], ["N", 0.3391, 0.8659, 0.5663], ["O", 0.0272, 0.3546, 0.7518], ["N", 0.1327, 0.5027, 0.3462], ["N", 0.2334, 0.2886, 0.1696], ["Si", 0.812, 0.2422, 0.4749], ["Nb", 0.4793, 0.1209, 0.8131], ["O", 0.2841, 0.0505, 0.4465], ["O", 0.4086, 0.2406, 0.8854], ["N", 0.7792, 0.5907, 0.503], ["O", 0.079, 0.0364, 0.3593], ["O", 0.3534, 0.4314, 0.7688], ["Si", 0.3398, 0.5515, 0.0146], ["N", 0.736, 0.7723, 0.3567], ["O", 0.9489, 0.9781, 0.9666], ["N", 0.0194, 0.2401, 0.9904], ["Nb", 0.0919, 0.2484, 0.8515], ["Nb", 0.7698, 0.488, 0.3844], ["N", 0.8038, 0.6147, 0.8745], ["O", 0.3666, 0.6363, 0.6832], ["O", 0.6249, 0.5695, 0.3511], ["O", 0.9285, 0.4461, 0.3588], ["O", 0.7455, 0.3585, 0.471], ["Nb", 0.659, 0.6815, 0.4652], ["N", 0.0077, 0.4379, 0.1322], ["Nb", 0.2519, 0.5629, 0.2604], ["Nb", 0.5686, 0.8501, 0.8804], ["O", 0.2969, 0.6036, 0.895], ["Nb", 0.4665, 0.0517, 0.297], ["N", 0.2118, 0.3363, 0.9181], ["Nb", 0.9009, 0.115, 0.0119], ["O", 0.469, 0.7461, 0.4589], ["O", 0.1564, 0.2458, 0.3957], ["O", 0.7129, 0.383, 0.2283], ["Si", 0.2958, 0.5536, 0.7657], ["O", 0.398, 0.1982, 0.3039], ["O", 0.0041, 0.4736, 0.5626], ["Si", 0.7469, 0.0787, 0.2706], ["O", 0.5971, 0.2409, 0.0388], ["O", 0.4704, 0.8409, 0.0126], ["O", 0.9376, 0.8179, 0.7921], ["N", 0.4792, 0.8601, 0.7573], ["O", 0.1375, 0.1021, 0.5721], ["O", 0.1124, 0.0972, 0.8227], ["N", 0.3627, 0.0717, 0.7111], ["Nb", 0.8075, 0.9015, 0.6966], ["O", 0.2326, 0.5063, 0.0914], ["O", 0.1676, 0.3633, 0.5798], ["Nb", 0.6526, 0.1066, 0.0421], ["O", 0.5577, 0.765, 0.2136], ["O", 0.828, 0.8731, 0.539], ["N", 0.779, 0.1378, 0.9123], ["Si", 0.0796, 0.904, 0.3314], ["O", 0.9463, 0.2605, 0.459], ["O", 0.2611, 0.7679, 0.0776], ["Si", 0.0906, 0.4382, 0.6616], ["O", 0.6114, 0.7325, 0.6158]]}, "run_times": ["r²SCAN and HSE06 on the channel's crystal in our DFT code (8 atoms): 28 s on 16 vCPUs (AMD EPYC).", "melt, quench and vibrations of the glass with PET-MAD, 6 runs (104 atoms): 1,892 to 3,090 s each on 4 vCPUs (AMD EPYC).", "r²SCAN relaxation of the glass in our DFT code, 6 runs (104 atoms): 329 to 1,751 s each on 16 vCPUs (AMD EPYC, Intel Xeon).", "levels of the glass in our DFT code, once with HSE06 and twice with dielectric-dependent PBE0, 6 runs (104 atoms): 271 to 624 s each on 16 vCPUs (Intel Xeon).", "melt and quench of the insulator on the channel with PET-MAD, 10 runs (251 atoms): 1,198 to 1,576 s each on 16 vCPUs (AMD EPYC).", "r²SCAN relaxation of the stack in our DFT code, 10 runs (251 atoms): 214 to 502 s each on 16 vCPUs (AMD EPYC, Intel Xeon)."]}